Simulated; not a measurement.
{"formula": "CsK2Sn2Cl7", "space_group": "Imm2", "property": "relaxed structure and formation energy", "method": {"name": "r²SCAN+rVV10", "program": "dft"}, "notes": ["The values with spin–orbit coupling rest on a further run, with no atom moved. All the others leave it out.", "The hull is built from a list of measured and predicted phases of these elements, in the same method. Most of those were relaxed by a learned potential and then loosely by DFT, which in a few left the potential's cell as it was.", "A label such as Cl1 counts that element's sites, in the structure's order.", "The formation energy is relative to bcc Cs, bcc K, grey Sn and Cl₂ molecules.", "Our list of phases has no other structure of this formula, so none was compared.", "The gap of a halide in r²SCAN+rVV10 is typically 25 to 35% too narrow, by our tests.", "With spin–orbit coupling a gap in r²SCAN+rVV10 is usually too narrow, so it needn't be nearer the real one than the gap without."], "caution": "Some of these results are doubtful; see the notes after them.", "values": {"formation_energy_eV_per_atom": -1.746, "energy_above_hull_meV_per_atom": 50, "cohesive_energy_eV_per_atom": 3.31, "band_gap_eV": 2.41, "gap_is_direct": true, "least_direct_gap_eV": 2.41, "density_g_per_cm3": 2.95, "volume_Å3_per_atom": 32.67, "magnetic_order": "none", "formation_energy_with_spin_orbit_eV_per_atom": -1.742, "band_gap_with_spin_orbit_eV": 2.31, "least_direct_gap_with_spin_orbit_eV": 2.31, "dimensions_of_bonding": 3, "is_polar": true, "nearest_neighbours_Å": {"Sn–Cl": 2.51, "K–Cl": 2.91, "Cs–Cl": 3.7}, "neighbours": {"Cs": "10 Cl at 3.70 to 4.14 Å [2 more Cl at 4.49 Å]", "K": "6 Cl at 2.91 to 3.30 Å [KCl₆ octahedron, uneven bonds, angles 76 to 110°]", "Sn": "5 Cl at 2.51 to 2.88 Å [SnCl₅ square pyramid]", "Cl1": "2 Sn at 2.69 Å (160° apart) and 2 Cs at 3.89 Å", "Cl2": "2 Sn at 2.88 Å (176° apart), 1 K at 3.30 Å and 2 Cs at 3.88 and 4.14 Å", "Cl3": "1 Sn at 2.86 Å and 4 K (2 at 2.91, 1 at 3.00 and 1 at 3.08 Å)", "Cl4": "1 Sn at 2.51 Å, 1 K at 3.20 Å and 2 Cs at 3.70 Å"}, "shortest_distances_of_other_pairs_Å": {"K–Sn": 3.75}, "lowest_mixture_of_other_formulas": [{"formula": "K2SnCl4", "space_group": "Cc", "share_of_atoms": 0.583, "formation_energy_eV_per_atom": -1.847, "structure_is_by_analogy": true}, {"formula": "CsSnCl3", "space_group": "P2_1/c", "share_of_atoms": 0.417, "formation_energy_eV_per_atom": -1.724, "structure_is_from": "the Materials Project"}], "energy_above_that_mixture_meV_per_atom": 50}, "structure": {"cell": {"a": 5.756, "b": 22.451, "c": 6.068}, "sites": [["Cs", "2a", 0, 0, 0], ["K", "4d", 0, 0.2631, 0.5752], ["Sn", "4d", 0, 0.3821, 1.0099], ["Cl", "2b", 0, 0.5, 0.9323], ["Cl", "4d", 0, 0.1167, 0.5278], ["Cl", "4d", 0, 0.2559, 1.0813], ["Cl", "4d", 0, 0.3991, 0.4189]], "relaxed_in": "r²SCAN+rVV10", "before_relaxation": {"source": "a calculated one from the Alexandria database", "space_group": "Imm2", "cell": {"a": 5.711, "b": 24.653, "c": 6.215}, "sites": [["Cs", "2a", 0, 0, 0], ["K", "4d", 0, 0.2709, 0.4801], ["Sn", "4d", 0, 0.389, 0.9624], ["Cl", "2b", 0, 0.5, 0.8973], ["Cl", "4d", 0, 0.1137, 0.4474], ["Cl", "4d", 0, 0.2712, 0.9836], ["Cl", "4d", 0, 0.3984, 0.3758]]}}, "notes_on_the_results": {"notes": ["DFT reaches this structure both by itself and after a learned potential has taken the relaxation's first steps. No distortion of lower symmetry was looked for, except any that an order of spins or orbitals brings, so the crystal may be unstable against one.", "The crystal's relaxation moved far from the starting structure.", "Through its 5 Cl, Sn shares corners with 3 Sn (Sn–Cl–Sn 160 to 176°). That count leaves out Cs and K.", "No moments survive from a start with parallel spins.", "The band gap is direct, at the zone-boundary point k = (0.5, 0.5, 0.5). Here k is in the reciprocal axes of the conventional cell."], "on_the_method": {"known_error": "On compounds with a large volume per atom in our tests, it missed measured formation enthalpies by 0.06 eV per atom and volumes by 1.7% on average. Its competing phases and elements may have used any of our builds. Put on one zero, their energies agreed within 0.13 meV per atom in nine of ten, but about one magnetic run in fifty ended in another state."}}, "run_times": {"relaxation_and_ground_state": ["The learned potential PET-MAD, first guess at the structure, which DFT may not use (12 atoms): 17 s on 4 vCPUs (Intel Xeon).", "r²SCAN+rVV10 single point, 4 runs (12 atoms): from 14 s (24 k-points) to 28 s (100 k-points) on 4 vCPUs (Intel Xeon), summing to 91 s.", "r²SCAN+rVV10 relaxation, 4 runs (12 atoms): from 16 s (25 k-points, 2 steps) to 41 s (25 k-points, 9 steps) on 4 vCPUs (Intel Xeon), summing to 1.8 min.", "r²SCAN+rVV10 single point with band energies, 3 runs (12 atoms, 25 k-points): from 9 s (bands at 31 k-points) to 35 s (bands at 60 k-points) on 16 vCPUs (Intel Xeon), summing to 57 s.", "r²SCAN+rVV10+SOC single point with band energies, 2 runs (12 atoms, 24 k-points): 17 s (bands at 11 k-points) and 71 s (with a search for the band edges over many further k-points) on 16 vCPUs (Intel Xeon).", "Together these used 53 vCPU-minutes."]}}